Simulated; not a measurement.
{"formula": "Co3Cu2Al8", "space_group": "Cmmm", "property": "plasma frequency and Fermi velocity", "method": {"name": "r²SCAN", "program": "The DFT code and BoltzTraP2 26.3.1", "known_error": "In our tests on 28 metals, its plasma frequencies missed the measured ones by 13% in the median and were mostly too high, most of all in the magnets Fe and FeSn, at 1.7 and 2.6 times the measured."}, "notes": ["BoltzTraP2 interpolated the bands from 480 irreducible k-points. The sums over the Fermi surface are at 300 K, without spin–orbit coupling. The plasma frequency is Drude's, unscreened. All electrons are taken to have one mean free path λ, which isn't calculated. Correlations that make electrons heavier are left out.", "The remaining notes are on the crystal's structure and ground state.", "r²SCAN puts the magnetic metals Cr, Fe and Co too low in energy beside many of their compounds, so one that has been made can seem unstable, most of all where that element is among its competing phases."], "structure": {"cell": {"a": 8.02, "b": 11.348, "c": 4.028}, "sites": [["Co", "2a", 0, 0, 0], ["Co", "4h", 0.2417, 0, 0.5], ["Cu", "4i", 0, 0.2457, 0], ["Al", "4j", 0, 0.1245, 0.5], ["Al", "4j", 0, 0.3834, 0.5], ["Al", "8p", 0.2411, 0.3808, 0]], "relaxed_in": "r²SCAN", "starting_structure": "a calculated one from the Alexandria database"}, "values": {"plasma_frequency_eV": 4.72, "rms_fermi_velocity_1e5_m_per_s": 6.05, "resistivity_times_mean_free_path_1e-16_ohm_m2": 14.2, "lowest_plasma_frequency_eV": 3.88, "highest_plasma_frequency_eV": 5.32, "resistivity_times_mean_free_path_along_best_axis_1e-16_ohm_m2": 11.3, "resistivity_times_mean_free_path_along_worst_axis_1e-16_ohm_m2": 19.1}, "ground_state": {"method": "r²SCAN", "program": "dft", "energy_above_hull_meV_per_atom": 72, "magnetic_order": "none"}, "notes_on_the_results": {"notes": ["The plasma frequency is 5.32 eV along c, 4.84 along a and 3.88 along b, with a root mean square of 4.72. On their own k-mesh, these sums have 0.33 states per eV and atom at the Fermi level.", "The resistivity times λ is 11.3 × 10⁻¹⁶ Ω m² along c, 14.1 along a and 19.1 along b, with a harmonic mean of 14.2."]}, "run_times": {"this_property": ["r²SCAN single point with band energies, 5 runs (13 atoms, 250 k-points): from 9 s to 26 s (both of those: bands at 320 k-points) on 16 vCPUs, summing to 66 s.", "BoltzTraP2, band interpolation and Boltzmann transport, 3 runs (13 atoms, 6 bands): from 8 s (74 irreducible k-points) to 12 s (480 irreducible k-points) on 4 vCPUs (AMD EPYC), summing to 29 s.", "Together these used 20 vCPU-minutes."]}}